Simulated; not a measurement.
{"formula": "GdBiO2I2", "space_group": "P4mm", "property": "electric field gradients and quadrupole couplings", "method": {"name": "r²SCAN+rVV10", "program": "dft", "known_error": "In our tests on 74 crystals, none a known magnet or with a U, 83 quadrupole couplings lay typically 10% from the measured ones, but small ones can be far off, and in four salts with nearly degenerate d orbitals Fe's Mössbauer splittings were mostly 1.6 to 3 times too large."}, "notes": ["The gradients are for atoms at rest. Vzz is the tensor's principal value of largest size. A coupling is the size of eQVzz/h, for the isotope's tabulated quadrupole moment Q (Stone, IAEA, INDC(NDS)-0833, 2021, and for Bi arXiv:2503.19488). A site's number counts its element's sites in the structure's order. The gradients are calculated with harder PAW data than usual, which can change the gradients at elements other than Bi by about a tenth.", "Spin–orbit coupling is left out, which can move the gradients at and beside Gd, Bi and I. In our tests it moved some heavy elements' by next to nothing, and Bi's in Bi₂Se₃ by over half.", "The gradient at Gd is less sure than the known error says: in our tests on three metals, Gd's was 0.4 to 1.6 times the measured one.", "The gradients are those of the magnetic state, whose order, uneven filling of the orbitals or slight distortion can give a site a gradient or an asymmetry that the structure's symmetry forbids. Where it makes a site's atoms differ, the largest is given. An NQR line leaves out the hyperfine field of that order, which would split it.", "The remaining notes are on the crystal's structure and ground state.", "Without spin–orbit coupling, a wide gap in r²SCAN+rVV10 of an oxide of Bi is typically within about 10% of the measured edge of absorption.", "With spin–orbit coupling a gap in r²SCAN+rVV10 is usually too narrow, so it needn't be nearer the real one than the gap without.", "r²SCAN+rVV10 can choose the wrong magnetic order, or give one to a crystal that really has none."], "caution": "Some of these results are doubtful; see the notes after them.", "values": {"sites": {"Gd": {"Vzz_1e21_V_per_m2": 14.5, "asymmetry": 0.0, "isotope": "155Gd", "quadrupole_coupling_size_MHz": 446, "highest_NQR_line_MHz": 223}, "Bi": {"Vzz_1e21_V_per_m2": -8.43, "asymmetry": 0.0, "Vzz_axis": "along c", "isotope": "209Bi", "quadrupole_coupling_size_MHz": 86.0, "highest_NQR_line_MHz": 14.3}, "O": {"Vzz_1e21_V_per_m2": 3.93, "asymmetry": 0.96, "isotope": "17O", "quadrupole_coupling_size_MHz": 2.43, "highest_NQR_line_MHz": 0.647}, "I1": {"Vzz_1e21_V_per_m2": -0.58, "asymmetry": 0.0, "isotope": "127I", "quadrupole_coupling_size_MHz": 9.61, "highest_NQR_line_MHz": 2.88}, "I2": {"Vzz_1e21_V_per_m2": -6.51, "asymmetry": 0.0, "isotope": "127I", "quadrupole_coupling_size_MHz": 108, "highest_NQR_line_MHz": 32.5}}}, "structure": {"cell": {"a": 3.977, "c": 9.212}, "sites": [["Gd", "1a", 0, 0, 0], ["Bi", "1b", 0.5, 0.5, 0.2542], ["O", "2c", 0.5, 0, 0.1226], ["I", "1a", 0, 0, 0.4579], ["I", "1b", 0.5, 0.5, 0.8003]], "relaxed_in": "r²SCAN+rVV10", "starting_structure": "a calculated one from the Open Quantum Materials Database"}, "ground_state": {"method": "r²SCAN+rVV10", "program": "dft", "energy_above_hull_meV_per_atom": 12, "magnetic_order": "antiferromagnetic"}, "notes_on_the_results": {"notes": ["By Löwdin's projections, Bi's p orbital along the axis of Vzz holds 0.62 electrons, and the two across it 0.58 each on average. These counts move charge from anions to cations, so they compare only between sites with like neighbours, and to about 0.03 electron. In our tests an imbalance of under 0.2 electron followed the gradient poorly.", "Where the asymmetry is near 1, Vzz's sign and axis say little."]}, "run_times": {"this_property": ["r²SCAN+rVV10 single point with electric field gradients (12 atoms, 128 k-points, spin-polarised, 800 eV cutoff): 10 min on 4 vCPUs (Intel Xeon).", "r²SCAN+rVV10 single point (12 atoms, 128 k-points, spin-polarised): 2.4 min on 4 vCPUs (Intel Xeon).", "Together these used 51 vCPU-minutes."]}}